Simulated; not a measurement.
{"formula": "Sc4RuPt3", "space_group": "P4/mmm", "property": "electric field gradients and quadrupole couplings", "method": {"name": "r²SCAN", "program": "dft", "known_error": "These runs use's own PAW data, which differ from the ground state's."}, "notes": ["The gradients are for atoms at rest. Vzz is the tensor's principal value of largest size. A coupling is the size of eQVzz/h, for the isotope's tabulated quadrupole moment Q (Stone, IAEA, INDC(NDS)-0833, 2021). A site's number counts its element's sites in the structure's order.", "Spin–orbit coupling is left out, which can move the gradients at and beside Pt. In our tests it moved some heavy elements' by next to nothing, and Bi's in Bi₂Se₃ by over half."], "caution": "Some of these results are doubtful; see the notes after them.", "values": {"sites": {"Sc1": {"Vzz_1e21_V_per_m2": 0.56, "asymmetry": 0.0, "isotope": "45Sc", "quadrupole_coupling_size_MHz": 2.99, "highest_NQR_line_MHz": 0.641}, "Sc2": {"Vzz_1e21_V_per_m2": 0.57, "asymmetry": 0.0, "isotope": "45Sc", "quadrupole_coupling_size_MHz": 3.03, "highest_NQR_line_MHz": 0.65}, "Ru": {"Vzz_1e21_V_per_m2": 5.08, "asymmetry": 0.0, "isotope": "101Ru", "quadrupole_coupling_size_MHz": 56.5, "highest_NQR_line_MHz": 16.9}, "Pt1": {"Vzz_1e21_V_per_m2": -1.87, "asymmetry": 0.0, "Vzz_axis": "along c"}, "Pt2": {"Vzz_1e21_V_per_m2": -8.11, "asymmetry": 0.0, "Vzz_axis": "along c"}}}, "structure": {"cell": {"a": 3.278, "c": 12.878}, "sites": [["Sc", "2g", 0, 0, 0.1186], ["Sc", "2g", 0, 0, 0.3731], ["Ru", "1c", 0.5, 0.5, 0], ["Pt", "1d", 0.5, 0.5, 0.5], ["Pt", "2h", 0.5, 0.5, 0.2486]], "relaxed_in": "r²SCAN", "starting_structure": "a calculated one from the Alexandria database"}, "ground_state": {"method": "r²SCAN", "program": "dft", "energy_above_hull_meV_per_atom": 16, "magnetic_order": "none"}, "notes_on_the_results": {"notes": ["At Pt1, a coarser mesh of k-points changes the gradient by 18%.", "At Pt2, a coarser mesh of k-points changes the gradient by 12%.", "By Löwdin's projections in the DFT code, Pt1's d orbitals hold 9.04 electrons, and dxy + dx²−y² − (dxz + dyz)/2 − dz² is +0.02, with z along the axis of Vzz; Pt2's d orbitals hold 9.05 electrons, and dxy + dx²−y² − (dxz + dyz)/2 − dz² is +0.03, with z along the axis of Vzz. These counts move charge from anions to cations, so they compare only between sites with like neighbours, and to about 0.03 electron. A positive imbalance makes Vzz more positive, but uneven p orbitals, which aren't counted, often outweigh it.", "The gradient at Pt1 and Pt2 is what is left of large parts that cancel.", "At Sc1, Sc2 and Ru, a coarser mesh of k-points may change the gradient by up to a quarter, or by 0.04 × 10²¹ V/m² where it is small.", "We haven't compared a gradient at Pt1 and Pt2 with measurement, so the known error doesn't cover it."]}, "run_times": {"this_property": ["r²SCAN single point with electric field gradients (8 atoms, 2,888 k-points): 98 s on 4 vCPUs (Intel Xeon).", "r²SCAN single point with electric field gradients on a coarser k-mesh as a check (8 atoms, 1,350 k-points): 69 s on 4 vCPUs (Intel Xeon).", "r²SCAN single point (8 atoms, 676 k-points): 25 s on 4 vCPUs (Intel Xeon).", "Together these used 13 vCPU-minutes."]}}